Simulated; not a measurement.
{"formula": "CuGa2AsS2", "space_group": "I-4m2", "property": "point defect", "of": {"defect": "Cu on Ga's site"}, "method": {"name": "HSE06 supercell at one k-point, with the atoms held where r²SCAN left them after a search in PBEsol, and corrected for its size", "program": "VASP 6.6.1, with our DFT code for the band gap and the permittivities, our DFT code for the step to the valence-band top, and pydefect 0.10.1 for the correction", "known_error": "This sort of defect wasn't checked systematically, but donors' levels deeper than 0.1 eV were 0.3 eV from measured ones on average, and anion vacancies' 0.5 eV. Any check of this hybrid's levels against measurement, here or in the notes, used r²SCAN's step from the supercell's highest filled level to the valence-band top. None was repeated with the hybrid's own step, which is used here. That step is calculated in our DFT code, and is taken to be the same in VASP."}, "notes": ["Charges from 0 to −4 were calculated, in a supercell of 54 atoms whose images lie 11.5 Å apart. There, at one mean-value k-point, away from Γ, VASP relaxed 13 defect structures with PBEsol, and then, with r²SCAN, the best at each charge that the defect held. A relaxation stops, often at its first step in the second functional, once it is predicted to gain under 4 meV more in the first or 8 meV in the second, and that gain is counted. One that runs out of steps may have up to 50 meV left. The size correction (after Kumagai and Oba) uses a static permittivity of 9.9 to 11.4 by axis, from our DFT code's perturbation theory with r²SCAN. That functional gives this crystal a direct gap of only 0.40 eV, so the permittivity is a rough one, from a coarse k-mesh that avoids the points of high symmetry.", "Where Cu has a partly filled d or f shell, its levels are less sure, since its structures and spins come from semilocal functionals, and a hybrid too can misplace such a shell.", "Each charge's spin was chosen at a k-point that splits degenerate levels, and in PBEsol unless another came close there, so a higher one may be the true one. Only the nearest neighbours are listed, so longer bonds may be left out.", "The remaining notes are on the crystal's structure and ground state.", "r²SCAN puts Cu's and Ag's filled d levels too high, so such a compound's gap is typically 0.6 to 1.1 eV too narrow, and can close."], "caution": "Some of these results are doubtful; see the notes after them.", "values": {"host_band_gap_eV": 1.16, "stable_charges": [0, -1, -2], "further_charges_may_be_stable": true, "transition_levels": [{"charges": "0/-1", "above_valence_band_eV": null, "below_conduction_band_eV": null}, {"charges": "-1/-2", "above_valence_band_eV": null, "below_conduction_band_eV": null}]}, "structure": {"cell": {"a": 3.841, "c": 16.24}, "sites": [["Cu", "2a", 0, 0, 0], ["Ga", "4e", 0, 0, 0.3393], ["As", "2c", 0, 0.5, 0.25], ["S", "4f", 0, 0.5, 0.5782]], "relaxed_in": "r²SCAN", "starting_structure": "a calculated one, made by putting other elements into a structure from the Materials Project or the Crystallography Open Database and relaxing it with the learned potential PET-OMat"}, "ground_state": {"method": "r²SCAN", "program": "our DFT code", "energy_above_hull_meV_per_atom": 39, "magnetic_order": "none"}, "notes_on_the_results": {"notes": ["VASP then ran HSE06 on two of the defect's structures and on the perfect cell, with the atoms held. Those are the states that were stable in r²SCAN or might become so, with any other spin that lay lowest in PBEsol but that neither of the two could hold, and the hybrid hasn't tested any other charge. The valence-band top is the perfect cell's highest level, moved by HSE06's own step from its k-point to the true top, and the gap of 1.2 eV is HSE06's by our DFT code. The step from the perfect cell's highest filled level to the valence-band top is 0.13 eV, by two HSE06 runs in our DFT code on r²SCAN's structures: the perfect supercell at its one k-point, and the crystal's own cell on a k-mesh. Having only one k-point shifts that level, usually downwards through the exact exchange, and counting the step from it cancels that error.", "A carrier that is widely spread in r²SCAN isn't shown to be localised in the hybrid. In so small a cell its exchange with itself and the size correction then make its level too deep, so that isn't settled. In our tests such acceptors came out 0.15 to 0.35 eV deeper than measured.", "As the Fermi level rises through the gap, the defect's charge goes from 0 to −1, then −2. (0/−1) isn't settled: at a charge of 0, a further hole may well be held like the one before it, but this method can't show by how much. (−1/−2) isn't settled, and came out 0.57 eV above the valence-band top and 0.60 eV below the conduction-band bottom. It isn't known whether the defect can turn positive.", "Counting from the valence-band top, the study from r²SCAN's energies, in the same gap, has (0/−1) not settled; (−1/−2) not settled. Not all of that study's levels are settled.", "At a charge of −2, it has 2 S at 2.28 Å and 2 As at 2.36 Å, where Ga had 2 S at 2.34 Å and 2 As at 2.41 Å. At a charge of −1, with one unpaired electron, it has 2 S at 2.25 Å and 2 As at 2.33 Å, where Ga had 2 S at 2.34 Å and 2 As at 2.41 Å."]}, "run_times": {"this_property": ["Our DFT code, r²SCAN single point (6 atoms, 72 k-points): 6 s on 4 vCPUs (AMD EPYC).", "Our DFT code, HSE06 single point (6 atoms, 147 k-points): 26 s on 16 vCPUs (AMD EPYC).", "Our DFT code, r²SCAN single point with band energies (6 atoms, 144 k-points, bands at 4 k-points): 7 s on 4 vCPUs (AMD EPYC).", "Our DFT code, r²SCAN DFPT permittivity and Born charges with their ground state (6 atoms, 64 k-points): 2.8 min on 4 vCPUs (AMD EPYC).", "Our DFT code, r²SCAN DFPT Γ-point phonons with their ground state (6 atoms, 64 k-points): 12 min on 4 vCPUs (AMD EPYC).", "pydefect, finite-size charge corrections, 14 runs: 2 to 3 s each on 4 vCPUs (AMD EPYC), summing to 29 s.", "Our DFT code, HSE06 single point of the perfect supercell for the step to the valence-band top (54 atoms, 1 k-point): 12 s on 16 vCPUs (Intel Xeon).", "Our DFT code, HSE06 single point with band edges for the step to the valence-band top (6 atoms, 147 k-points): 10 s on 16 vCPUs (Intel Xeon).", "Its runs, timed or not, include those on the perfect crystal, and the semilocal search for the defect's structures."]}}